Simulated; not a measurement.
{"step": "AlHBr* → AlBr* + H*", "face": "Al₃Sc(111)", "about": "Part of a network of reactions for the thermal atomic layer deposition of Al3Sc on itself. The slab was cut from the crystal at rev-vdW-DF2's lattice (a = 4.094 Å), and is 7.3 Å thick, with its lowest 50% of atoms held and Al and Sc outermost. In rev-vdW-DF2 it had the lowest surface energy of 9 endings of 5 low-index faces that aren't polar, each in its smallest cell, at chemical potentials midway between those of the film's equilibria with its two neighbouring solids. In rev-vdW-DF2's tests of this slab with Cl, CO and an adatom, a finer k-mesh than the energies' moved an energy of adsorption by up to 0.03 eV (2.3%), a wider cell (where the site was the same) by 0.04 eV (2.8%), and more held layers by 0.11 eV (7.6%), where the percentages are of those energies' mean size.", "method": "Plane-wave PAW DFT in our DFT code. rev-vdW-DF2 made the structures and vibrations, from starts that learned potentials proposed, and r²SCAN+rVV10, optB88-vdW and RPBE are single points on those structures. optB88-vdW is close kin to rev-vdW-DF2, so their agreement shows little, and RPBE has no dispersion, so it binds large fragments too weakly. A star marks what is adsorbed. Each fragment is alone in its cell on a clean face, where a film that grows is crowded and rough. Energies are electronic, with no zero-point energy unless they say so. The slab is Al48Sc16, with its lowest 32 atoms held, in a cell of 1.16 nm² by 25 Å, with a dipole correction. Its k-mesh is 2×2 shifted for structures and 3×3 shifted for energies, which are extrapolated from a Gaussian smearing of 0.2 eV. Each energy had a search for lower electronic states. rev-vdW-DF2's also tested for a magnet, and the other methods have spin only where it found one. Wavenumbers are with the slab held still, so by the reduced mass the stretch of a bond to one of its atoms is too low, by up to about half where that atom is much the lighter. Reactants and products are each at their lowest found, and apart, from runs that aren't among those timed here. Atoms count as bonded within 1.22 times the sum of their covalent radii plus 0.1 Å, and hollows of different stacking aren't told apart.", "search": "The learned potential PET-MAD began 18 scans and 40 guesses with the bonds half made, and refined the lowest, which it also tried at 24 other places. Another learned potential climbed from 32 copies of the lowest tops. DFT tried 3 of the lowest paths, and a lower one may exist. Moves between sites and conformers are taken to be faster than the step. One calculator jumped between all these structures, which is the likely cause of any warning on its trajectory's energy.", "known_errors": ["Against 15 barriers of small molecules on Ru, Rh, Ir and NiAl, derived from measurements (three are those of functionals that match molecular beams, one of them RPBE), the mean absolute error was 0.41 eV (46% of the mean size) in rev-vdW-DF2, 0.50 (55%) in r²SCAN+rVV10, 0.35 (39%) in optB88-vdW and 0.16 (18%) in RPBE. On average rev-vdW-DF2 put the 7 from the gas 0.56 eV (77%) too low, the 5 splittings on the surface 0.29 eV (31%) too low and the 3 recombinations 0.28 eV (22%) too high. In rev-vdW-DF2, 29 differences between them of over 0.2 eV (0.87 on average) were 58% off, and 86% had the right sign. So rev-vdW-DF2 missed our pass mark (0.2 eV and 25%, with differences under 50% off and 85% right in sign). RPBE met it. Trends between faces are barely tested. No measured case had a halogen, a precursor or a large ligand, or was on Mo or a silicide.", "In all 26 whole reactions that were checked against tabulated enthalpies (of metal halides, carbonyls and RuO₄), all four methods put the way from the gaseous precursor to the film too far uphill, by a mean 1.6 to 1.9 eV a molecule (47% to 57% of the mean size). Their spread doesn't show this error, and how it's shared among the steps is unknown.", "A random 162 steps were searched again on PET-MAD alone, about three times as hard and from another seed. In rev-vdW-DF2 its top was over 0.1 eV lower (about 14% of a typical barrier) in 24, and that much higher in 11. Only 10 of the lower ones were converged saddles that lead to the products, and those were at most 0.5 eV lower.", "As a test of the program alone, VASP made r²SCAN+rVV10 single points on the same structures for 1099 steps of smaller fragments without spin. Its barriers differed from our DFT code's by a mean 0.004 eV (0.6% of their mean size), and by at most 0.03."], "outcome": "The top is a saddle that was converged on DFT's forces, with a negative curvature along its mode. DFT relaxations from its two sides gave the structures before and after it. Those could stop at 0.05 eV/Å, so either may be a shelf and no true minimum.", "top_above_the_reactants_eV": {"rev-vdW-DF2": 0.4, "r²SCAN+rVV10": 0.31, "optB88-vdW": 0.44, "RPBE": 0.33, "range": "0.13 eV, 35% of their mean size (0.13 eV without RPBE)"}, "reaction_energy_eV": {"rev-vdW-DF2": -0.13, "r²SCAN+rVV10": -0.28, "optB88-vdW": -0.1, "RPBE": -0.22, "range": "0.18 eV, 99% of their mean size (0.18 eV without RPBE)", "signs": "agree"}, "rates": {"about": "By transition-state theory, at kT/h over the highest in free energy of the top and the two sides, with no tunnelling, diffusion or count of equivalent paths. Where two fragments meet, a constant is per site, and is to be multiplied by both coverages. The adsorbate's atoms vibrate harmonically on a rigid slab, with imaginary modes and those under 50 cm⁻¹ raised to that, which understates the entropy of what is loosely bound.", "°C": [200, 300, 400], "forward": {"rev-vdW-DF2_zero_point_change_to_the_top_eV": -0.06, "rev-vdW-DF2_prefactor_over_the_top_at_300_°C_per_s": "9.8e+12", "log10_rate_constant_per_s": {"rev-vdW-DF2": [9.2, 9.9, 10.4], "r²SCAN+rVV10": [10.2, 10.7, 11.1], "optB88-vdW": [8.8, 9.6, 10.1], "RPBE": [10.0, 10.6, 11.0], "range": [1.4, 1.1, 1.0], "range_without_RPBE": [1.4, 1.1, 1.0]}}, "backward": {"rev-vdW-DF2_zero_point_change_to_the_top_eV": -0.03, "rev-vdW-DF2_prefactor_over_the_top_at_300_°C_per_s": "1.1e+13", "log10_rate_constant_per_s": {"rev-vdW-DF2": [7.7, 8.7, 9.3], "r²SCAN+rVV10": [7.0, 8.1, 8.9], "optB88-vdW": [7.6, 8.6, 9.3], "RPBE": [7.4, 8.4, 9.2], "range": [0.7, 0.6, 0.4], "range_without_RPBE": [0.7, 0.6, 0.4]}}}, "in_rev-vdW-DF2": {"apart": {"AlHBr*": "Al to 2 Al and 1 Sc; H to 1 Sc", "AlBr*": "Al to 3 Al", "H*": "H to 2 Al and 1 Sc"}, "along_the_path": {"before": {"eV_against_the_top_on_the_structures_mesh": -0.05, "parting_Al1–H3_Å": 1.88, "bonded": "Al to 3 Al; H to 1 Al and 1 Sc"}, "top": {"eV_against_the_top_on_the_structures_mesh": 0.0, "parting_Al1–H3_Å": 2.28, "bonded": "Al to 3 Al; H to 1 Al and 1 Sc"}, "after": {"eV_against_the_top_on_the_structures_mesh": -0.46, "parting_Al1–H3_Å": 4.61, "bonded": "Al to 3 Al; H to 2 Al and 1 Sc"}}, "at_the_top": {"bonds_to_the_slab_Å": {"Al1–Al(s)": [2.61, 2.61, 2.67], "H3–Al(s)": [1.76], "H3–Sc(s)": [2.07]}, "own_bonds_Å": {"Al1–Br2": 2.29}, "bader_charge_e": -0.91, "bader_charges_e": {"Al1": 0.67, "Br2": -0.77, "H3": -0.8}, "work_function_eV": {"clean": 4.43, "with_it": 4.86}, "d_band_centre_of_the_bonded_atoms_when_clean_eV": 1.95, "largest_move_of_a_slab_atom_Å": 0.26, "wavenumbers_cm-1": "479i 25 27 105 141 155 430 925 1184", "structure_Å": "Al1 0.00 0.00 1.72; Br2 -0.19 -0.25 3.98; H3 -1.04 -1.93 1.07; Al(s) 0.16 -1.84 -0.21; Al(s) -1.53 0.98 -0.16; Al(s) 1.66 0.91 -0.08; Sc(s) -2.72 -1.64 -0.11"}}, "run_times": ["a search for a fragment's poses with the learned potential PET-MAD (67 atoms): 209 s on 16 vCPUs (AMD EPYC).", "a search for a step's saddles with the learned potential PET-MAD (67 atoms): 578 s on 16 vCPUs (AMD EPYC).", "rev-vdW-DF2 search for a saddle and its ends in our DFT code, with the learned potential PET-MAD choosing the steps (67 atoms): 512 s on 16 vCPUs (AMD EPYC).", "rev-vdW-DF2 relaxation of a slab in our DFT code (64 atoms): 17 s on 16 vCPUs (AMD EPYC).", "rev-vdW-DF2 single point on a slab in our DFT code, with a search for lower electronic states, 3 runs (64 to 67 atoms): 14 to 172 s each on 16 vCPUs (AMD EPYC).", "r²SCAN+rVV10 single point on a slab in our DFT code, with a search for lower electronic states, 2 runs (64 to 67 atoms): 59 to 67 s each on 16 vCPUs (AMD EPYC).", "optB88-vdW single point on a slab in our DFT code, with a search for lower electronic states, 2 runs (64 to 67 atoms): 21 to 23 s each on 16 vCPUs (AMD EPYC).", "RPBE single point on a slab in our DFT code, with a search for lower electronic states, 2 runs (64 to 67 atoms): 12 to 17 s each on 16 vCPUs (AMD EPYC).", "searches for saddles and their ends with a learned potential, and not DFT (67 atoms): 15 s on one shared H100.", "rev-vdW-DF2 force constants of an adsorbate by finite differences in our DFT code (67 atoms): 147 s on 16 vCPUs (AMD EPYC)."]}